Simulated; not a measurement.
{"material": "amorphous Nb₄₉Ta₃₁Zr₂₀ oxide", "family": "optical oxide films and glasses", "design": {"base": "Nb", "second": "Ta", "second_percent": 31, "third": "Zr", "third_percent": 20, "fourth": null, "fourth_percent": 0}, "nominal_atomic_percent": {"Nb": 14.41, "O": 70.59, "Ta": 9.12, "Zr": 5.88}, "method": "One cell of this glass, which learned potentials quenched from the melt and DFT then relaxed. One cell's values scatter about the glass's. Springs kept the hot anions from pairing. So fast a quench leaves more disorder than a real glass has, and the composition may really crystallise or unmix. VASP then calculated the cells in r²SCAN+rVV10 at one k-point, without spin. A cell counts as relaxed if no force is over 0.15 eV/Å. A learned potential proposes how the ions follow a strain or a field, and directions in which it slides are pinned. That can leave one cell's modulus a fifth too high. The moduli are Voigt's averages, an upper bound. Neighbours are counted within 1.32 times the cation's usual distance to its three nearest anions, and their means are over the cations. The mean bond length averages each kind of bond's median. The formation energy is from the elements' crystals and molecules, whose runs had their own cutoff and k-meshes, with no correction. The electrons' responses are plain r²SCAN's. The spectrum is of independent electrons on a finer mesh, with the empty bands raised by HSE06's shift. Tauc's line is fitted where α is 30,000 to 200,000 per cm, and no gap is given where it ends well below the cells' lowest transitions. The index is at 633 nm, from ε∞ in a finite field, with that spectrum's dispersion.", "check_against_measurements": {"summary": "Against measurements on dense films and bulk glasses of oxides and oxynitrides, this method's mean error, and its root-mean-square error in a change, were: density 1% low and 5% (45 cases); Young's modulus 18% low and 21% (29 cases); index 1% high and 3% (34 cases); dielectric constant κ 3% low and 37% (76 cases); Tauc gap 13% low and 23% (31 cases, and 1 with no value). Over amorphous materials of all sorts, they were 1% high and 2% for 50 bond lengths, and 1% high and 13% for 53 coordination numbers. No formation energy or thermal conductivity was compared.", "properties": {"density": {"bar": "met", "least_change_taken_as_resolved": "12%"}, "Young's modulus": {"bar": "missed, with an error in a change of 21% (23% among films), against a bar of 11% and 64% for predicting no change", "least_change_taken_as_resolved": "26%"}, "refractive index": {"bar": "missed, with an error in a change of 4.1% among films, against a bar of 3.5% and 19% for predicting no change", "least_change_taken_as_resolved": "7%"}, "dielectric constant κ": {"bar": "missed, with an error in a change of 37% (45% among films), against a bar of 15% and 90% for predicting no change", "least_change_taken_as_resolved": "57%"}, "Tauc gap": {"bar": "missed, with an error in a change of 23%, against a bar of 9% and 39% for predicting no change", "least_change_taken_as_resolved": "26%"}, "mean bond length": {"bar": "missed, with an error in a change of 2.7% among films, against a bar of 2% and 22% for predicting no change", "least_change_taken_as_resolved": "4%"}, "mean coordination number": {"bar": "missed, with an error in a change of 13% (15% among films), against a bar of 10% and 69% for predicting no change", "least_change_taken_as_resolved": "17%"}}}, "atoms_in_the_cell": {"Nb": 15, "O": 72, "Ta": 9, "Zr": 6}, "density_g_per_cm3": 5.175, "youngs_modulus_gpa": 79.033, "mean_coordination": 5.7, "mean_bond_length_angstrom": 2.004, "formation_energy_ev_per_atom": -3.032, "static_dielectric_constant": 18.474, "refractive_index": 2.08, "tauc_gap_ev": 4.3, "bulk_modulus_gpa": 65.252, "shear_modulus_gpa": 30.441, "electronic_dielectric_constant": 4.133, "hse06_gap_between_levels_at_gamma_ev": 4.151, "failures": [], "structure_from_the_learned_potential": {"cubic_cell_side_angstrom": 11.573, "positions_angstrom": {"Nb": [[6.295, 11.486, 11.486], [5.616, 0.755, 7.825], [11.231, 4.451, 9.373], [8.753, 10.519, 7.142], [6.699, 0.541, 3.649], [10.762, 7.469, 4.579], [2.29, 4.013, 1.894], [3.512, 0.388, 5.085], [9.092, 9.154, 1.067], [10.589, 5.471, 1.375], [4.716, 4.24, 7.046], [0.753, 6.54, 7.18], [10.091, 1.893, 7.302], [7.437, 6.04, 5.789], [2.323, 6.572, 3.955]], "O": [[10.223, 9.169, 4.31], [3.586, 2.656, 2.38], [7.568, 2.089, 3.608], [9.394, 7.231, 9.409], [8.155, 9.172, 6.081], [5.852, 4.883, 5.746], [3.182, 3.689, 6.334], [7.387, 7.707, 11.175], [2.655, 6.048, 2.136], [0.437, 4.202, 1.584], [0.727, 4.602, 7.368], [2.942, 4.635, 0.226], [5.79, 9.981, 4.502], [1.079, 8.145, 3.772], [10.88, 7.554, 6.546], [4.64, 6.978, 0.427], [11.16, 3.766, 4.511], [7.575, 6.479, 7.584], [6.125, 8.365, 2.459], [0.774, 6.56, 0.115], [0.863, 6.128, 5.233], [4.277, 5.698, 8.03], [9.94, 11.386, 5.846], [10.924, 6.384, 2.987], [2.212, 1.612, 4.953], [7.655, 9.485, 8.742], [8.83, 0.737, 8.302], [8.589, 8.1, 2.476], [4.979, 9.918, 0.055], [2.181, 4.469, 3.827], [0.229, 2.012, 6.634], [0.9, 9.203, 10.248], [1.83, 2.077, 0.703], [11.254, 1.037, 9.093], [10.027, 10.414, 2.014], [6.915, 11.557, 6.813], [10.103, 10.11, 8.345], [5.66, 7.5, 9.258], [7.389, 9.965, 0.698], [10.353, 4.877, 10.927], [3.068, 10.064, 4.994], [5.722, 0.126, 9.548], [3.509, 11.536, 3.036], [11.043, 0.543, 11.518], [9.101, 2.369, 5.909], [3.988, 0.313, 7.005], [2.207, 7.57, 7.425], [8.172, 10.876, 3.805], [5.198, 1.173, 4.724], [4.633, 1.066, 0.124], [10.189, 1.391, 3.441], [0.643, 10.893, 3.615], [0.181, 6.34, 9.051], [3.576, 9.329, 9.43], [2.506, 8.549, 0.775], [3.533, 8.258, 3.328], [6.253, 7.427, 4.941], [3.656, 6.687, 5.184], [7.972, 0.468, 10.937], [8.833, 7.069, 4.798], [8.383, 4.629, 5.163], [9.921, 9.531, 10.891], [5.573, 2.672, 7.847], [10.022, 7.333, 0.63], [6.219, 0.395, 1.885], [9.315, 4.408, 2.134], [2.865, 6.873, 9.902], [4.563, 8.598, 6.864], [2.248, 10.956, 1.052], [0.894, 3.241, 10.002], [2.182, 0.133, 10.209], [9.952, 3.502, 8.412]], "Ta": [[3.985, 7.697, 8.485], [4.596, 8.588, 4.97], [10.379, 11.196, 3.853], [7.614, 7.736, 9.208], [2.704, 6.576, 0.142], [5.886, 8.321, 0.67], [3.316, 1.043, 1.402], [2.479, 9.854, 10.873], [0.826, 1.358, 10.608]], "Zr": [[11.018, 7.741, 10.485], [9.362, 3.246, 3.964], [7.636, 8.807, 4.094], [1.197, 3.444, 5.561], [9.766, 11.397, 9.973], [2.195, 9.784, 2.888]]}}, "structure_relaxed_by_dft": {"cubic_cell_side_angstrom": 11.485, "positions_angstrom": {"Nb": [[6.247, 11.481, 11.267], [5.614, 0.707, 7.663], [11.16, 4.422, 9.291], [8.748, 10.431, 7.044], [6.483, 0.476, 3.643], [10.668, 7.39, 4.523], [2.325, 3.899, 1.853], [3.406, 0.332, 5.119], [8.926, 8.978, 0.981], [10.531, 5.372, 1.337], [4.653, 4.216, 7.067], [0.767, 6.54, 7.151], [9.966, 1.921, 7.286], [7.325, 5.98, 5.735], [2.292, 6.47, 3.947]], "O": [[10.054, 9.065, 4.185], [3.742, 2.658, 2.384], [7.385, 2.003, 3.527], [9.37, 7.205, 9.323], [8.094, 9.041, 6.045], [5.731, 4.841, 5.717], [3.069, 3.744, 6.401], [7.457, 7.711, 11.169], [2.675, 5.931, 2.15], [0.452, 4.084, 1.536], [0.622, 4.584, 7.36], [2.942, 4.595, 0.2], [5.726, 9.922, 4.481], [1.075, 8.043, 3.791], [10.866, 7.599, 6.484], [4.63, 6.879, 0.482], [10.979, 3.708, 4.484], [7.42, 6.455, 7.55], [6.031, 8.465, 2.356], [0.773, 6.486, 0.186], [0.851, 5.963, 5.245], [4.341, 5.689, 8.103], [9.879, 11.232, 5.695], [10.883, 6.283, 2.969], [2.138, 1.592, 4.974], [7.661, 9.433, 8.67], [8.731, 0.71, 8.249], [8.461, 7.961, 2.436], [4.795, 9.867, 11.444], [2.135, 4.359, 3.787], [0.189, 2.007, 6.629], [0.962, 9.158, 10.234], [2.005, 2.023, 0.762], [11.152, 1.118, 9.11], [9.835, 10.29, 1.923], [6.924, 11.465, 6.622], [10.117, 10.104, 8.26], [5.62, 7.615, 9.442], [7.254, 9.983, 0.581], [10.258, 4.886, 10.839], [3.005, 9.896, 5.013], [5.799, 11.476, 9.354], [3.484, 11.412, 3.121], [11.021, 0.529, 0.032], [8.973, 2.286, 5.858], [3.943, 0.195, 7.009], [2.255, 7.521, 7.366], [8.028, 10.81, 3.704], [5.11, 1.161, 4.847], [4.693, 1.221, 11.39], [10.045, 1.37, 3.312], [0.613, 10.77, 3.453], [0.256, 6.318, 9.021], [3.534, 9.389, 9.19], [2.476, 8.519, 0.85], [3.511, 8.129, 3.292], [6.202, 7.333, 4.795], [3.611, 6.601, 5.188], [7.912, 0.647, 10.879], [8.792, 6.94, 4.787], [8.219, 4.535, 5.129], [9.855, 9.474, 10.802], [5.508, 2.612, 7.784], [9.975, 7.281, 0.634], [5.753, 0.389, 1.888], [9.22, 4.347, 2.087], [2.853, 6.957, 9.889], [4.678, 8.463, 6.82], [2.447, 10.944, 1.018], [0.911, 3.261, 10.007], [2.185, 0.149, 10.089], [9.805, 3.529, 8.367]], "Ta": [[4.011, 7.691, 8.455], [4.542, 8.499, 4.926], [10.261, 11.077, 3.703], [7.587, 7.686, 9.136], [2.706, 6.542, 0.2], [5.802, 8.311, 0.574], [3.62, 1.019, 1.443], [2.588, 9.831, 10.78], [0.888, 1.38, 10.63]], "Zr": [[11.01, 7.713, 10.429], [9.201, 3.169, 3.887], [7.592, 8.755, 4.059], [1.128, 3.451, 5.533], [9.73, 11.352, 9.929], [2.212, 9.689, 2.796]]}}, "run_times": ["melt and quench on the learned potential PET-MAD-S 1.6 (with VASP's single points, to correct its pressure), 6 runs (102 atoms): 4,000 to 9,154 s each on 4 vCPUs (AMD EPYC, Intel Xeon).", "r²SCAN+rVV10 relaxation in VASP, 6 runs (102 atoms): 447 to 1,849 s each on 16 vCPUs (AMD EPYC, Intel Xeon).", "r²SCAN response to a field in VASP, 4 runs (102 atoms): 3,177 to 4,933 s each on 16 vCPUs (AMD EPYC, Intel Xeon).", "r²SCAN response to a field in VASP (again, by damped steps, as the Born charges had missed their sum rule), 2 runs (102 atoms): 4,996 to 6,195 s each on 16 vCPUs (AMD EPYC, Intel Xeon).", "r²SCAN+rVV10 force constants in VASP, 4 runs (102 atoms): 819 to 1,054 s each on 16 vCPUs (AMD EPYC).", "r²SCAN+rVV10 elastic constants in VASP, 6 runs (102 atoms): 1,000 to 3,512 s each on 16 vCPUs (AMD EPYC, Intel Xeon).", "HSE06 levels in VASP, 4 runs (102 atoms): 278 to 356 s each on 16 vCPUs (AMD EPYC, Intel Xeon).", "r²SCAN optical spectrum in VASP, 4 runs (102 atoms): 641 to 1,116 s each on 16 vCPUs (AMD EPYC, Intel Xeon)."]}